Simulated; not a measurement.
{"formula": "RuIrZn", "space_group": "I4mm", "property": "orbital make-up of the electronic states", "method": {"name": "r²SCAN, with Löwdin's projections of the states", "program": "our DFT code", "known_error": "In our tests on 61 crystals, our DFT code and VASP agreed within 0.05 eV on a centre and 1 point on a share nine times in ten, but another choice of orbitals often changes a share by 10 to 60% of itself, and typically moves a centre by 0.1 eV, or by 0.3 for an early metal's d and 0.7 for a metal's p."}, "notes": ["Our DFT code projects the states on free atoms' orbitals, made orthogonal by Löwdin's method, and our own script averages over energy, so counts and shares are approximate.", "A shell's centre is the mean energy of the middle 80% of its filled states, over all its element's atoms, and its marks are the means around their 10% and 90% points. Its count includes its share of the bonds, so a formally empty shell has one too.", "In our tests against measurement (in arXiv:1505.05245 and arXiv:2007.11150), r²SCAN put the d states of Zn and Cd 1.6 to 3.2 eV too high.", "Energies are from the Fermi level, and states are counted down to −12 eV, or −17 for Zn 3d. A shell may have gaps between its marks, so its centre is a mean and needn't be a level. Weight in a distant band can pull a mark far out, and the centre too.", "Densities of states are of both spins, and are converged to about 5%, except beside narrow peaks and in dips. Those at the Fermi level are averaged over about 0.1 eV, so beside a steep edge they take in its tail.", "The rest of the states lies in shells that aren't named, such as most elements' outer s, or in no orbital, as between the atoms. Most metals' empty p shells aren't projected on, so their neighbours' counts and shares take in part of that weight.", "These states are calculated without spin–orbit coupling, which would split Ir 5d."], "structure": {"cell": {"a": 2.72, "c": 11.268}, "sites": [["Ru", "2a", 0, 0, 0], ["Ir", "2a", 0, 0, 0.3459], ["Zn", "2a", 0, 0, 0.6726]], "relaxed_in": "r²SCAN", "starting_structure": "a calculated one from the Alexandria database"}, "values": {"filled_shells": {"Ru 4d": {"electrons_per_atom": 7.4, "centre_eV": -3.09, "lower_mark_eV": -6.0, "upper_mark_eV": -0.7}, "Ir 5d": {"electrons_per_atom": 8.0, "centre_eV": -3.73, "lower_mark_eV": -6.4, "upper_mark_eV": -1.1}, "Zn 3d": {"electrons_per_atom": 10.0, "centre_eV": -7.33, "lower_mark_eV": -7.8, "upper_mark_eV": -6.4}}, "states_at_the_fermi_level_per_eV_per_atom": 0.68, "mean_states_per_eV_per_atom_in_ranges_from_the_fermi_level": {"−1.5 to 0 eV": 0.71, "−0.3 to 0 eV": 0.61, "0 to 0.3 eV": 0.68, "0 to 1.5 eV": 0.75}, "shares_at_the_fermi_level_percent": {"Ru 4d": 56, "Ir 5d": 34, "Zn 3d": 1, "the rest": 9}, "states_at_the_fermi_level_per_eV_per_atom_of_its_element": {"Ru 4d": 1.14, "Ir 5d": 0.68, "Zn 3d": 0.026}}, "ground_state": {"method": "r²SCAN", "program": "our DFT code", "energy_above_hull_meV_per_atom": 88, "magnetic_order": "none"}, "notes_on_the_results": {"notes": ["Within 1.5 eV of the Fermi level the density of states, per eV and atom and averaged over about 0.1 eV, is highest (1.06) at +0.95 eV. Within 1.5 eV of the Fermi level it is lowest (0.40) at the upper end of that range."]}, "run_times": {"this_property": ["Our DFT code, r²SCAN single point with density of states (3 atoms, 13×13×13 k-mesh, 25×25×25 k-mesh for the density of states): 37 s on 4 vCPUs (AMD EPYC)."]}}